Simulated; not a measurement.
{"formula": "Tl4PaS4", "space_group": "C2/m", "property": "band gap", "method": {"name": "HSE06, without phonons or spin–orbit coupling", "program": "dft", "known_error": "We have no test on such magnets, and in our tests on four magnetic dioxides of actinides HSE06 missed the measured gap by 0.3 eV on average."}, "notes": ["Whether the gap is direct is judged in the zone of the magnetic cell, which is twice as large as the crystal's primitive cell and folds its bands.", "Spin–orbit coupling, which is left out, may narrow this gap.", "In our tests on 202 insulators with thallium, it took 0.15 eV off the gap in the median, and up to 1.0.", "HSE06 with spin–orbit coupling isn't set up here for magnets.", "The remaining notes are on the crystal's structure and ground state.", "Few compounds of Pa have been made, so a missing competing phase is likelier than usual.", "A partly filled 5f shell has several states in r²SCAN, and a calculation can end in one that is up to 0.1 eV per atom above the lowest, with another gap and another ranking of the magnetic orders.", "r²SCAN puts the filled 5f levels of protactinium too high and the empty ones too low, so the real gap may be much wider than r²SCAN's.", "The ground state's two gaps alone don't show whether spin–orbit coupling has inverted the bands.", "r²SCAN+rVV10 can choose the wrong magnetic order, or give one to a crystal that really has none."], "caution": "The crystal's structure or ground state is in some doubt; see the notes after the results.", "structure": {"cell": {"a": 13.788, "b": 4.124, "c": 10.422, "beta": 121.49}, "sites": [["Tl", "4i", 0.1892, 0, 0.7595], ["Tl", "4i", 0.4178, 0, 0.6011], ["Pa", "2a", 0, 0, 0], ["S", "4i", 0.1713, 0, 0.2926], ["S", "4i", 0.394, 0, 0.0563]], "relaxed_in": "r²SCAN+rVV10", "starting_structure": "a guess, made by putting other elements into another crystal's structure, and relaxing or resizing it with learned potentials"}, "values": {"band_gap_eV": 1.55, "gap_type": "indirect", "least_direct_gap_eV": 1.59, "band_gap_with_spin_orbit_eV": null}, "ground_state": {"method": "r²SCAN+rVV10", "program": "dft", "energy_above_hull_meV_per_atom": 0, "band_gap_eV": 0.35, "band_gap_with_spin_orbit_eV": 0.16, "magnetic_order": "antiferromagnetic"}, "notes_on_the_results": {"notes": ["The remaining notes are on the crystal's structure and ground state.", "The ground state's moments on protactinium are the spins alone, without the orbital moments that spin–orbit coupling brings. The real moments on protactinium, and their order, may be quite different, or they may vanish.", "Against the structure on which the magnetic orders were first compared, the lowest one's relaxation strains the crystal by up to 2.9% and shifts atoms by up to 0.04 Å."]}, "run_times": {"this_property": ["HSE06 single point with band energies, with its SCF unconverged, 2 runs (18 atoms, 18 k-points, bands at 11 k-points, spin-polarised): 2.5 to 3.4 min each on 32 vCPUs (Intel Xeon).", "PBEsol+U single point, with its SCF unconverged (18 atoms, 6 k-points, spin-polarised): 2.3 min on 4 vCPUs (Intel Xeon).", "PBEsol+U single point, 2 runs (18 atoms, 6 k-points, spin-polarised): 18 s to 7.6 min each on 4 vCPUs (Intel Xeon).", "PBEsol+U search for the lowest filling of the orbitals (18 atoms, 6 k-points, spin-polarised, light settings): 5.2 min on 4 vCPUs (Intel Xeon).", "HSE06 single point with band energies (18 atoms, 18 k-points, bands at 11 k-points, spin-polarised): 11 min on 32 vCPUs (Intel Xeon).", "Together these used 9.9 vCPU-hours."]}}